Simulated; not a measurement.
{"formula": "PdAuF4", "space_group": "C2/c", "property": "Mössbauer parameters", "of": {"nucleus": "197Au"}, "method": {"name": "r²SCAN", "program": "dft", "known_error": "Those of linear gold(I) were 11 to 38% too small, and those of square-planar gold(III) up to 1.9 mm/s off, most of all where the measured one is near zero. These runs use the DFT code's usual PAW data, as the ground state did."}, "notes": ["The hyperfine field rests on the calculated magnetic order, leaves out its orbital and dipolar parts, which can be as large, and isn't given as a value. It has hardly been tested at this nucleus, and may be several times off.", "Spin–orbit coupling is left out, which can move the gradients at and beside Au. In our tests it moved some heavy elements' by next to nothing, and Bi's in Bi₂Se₃ by over half.", "The gradients are those of the magnetic state, whose order, uneven filling of the orbitals or slight distortion can give a site a gradient or an asymmetry that the structure's symmetry forbids.", "The line was fitted to shifts from −1.47 to +2.45 mm/s, so one outside that range may be further off.", "The remaining notes are on the crystal's structure and ground state.", "Without a U, r²SCAN can turn an insulating oxide or halide with moments into a metal.", "r²SCAN can give a metal moments that are too large, or that the real one lacks, and can choose the wrong order."], "structure": {"cell": {"a": 7.008, "b": 12.857, "c": 5.419, "beta": 128.07}, "sites": [["Pd", "4e", 0, 0.3109, 0.25], ["Au", "4a", 0, 0, 0], ["F", "8f", 0.1842, 0.4237, 0.2124], ["F", "8f", 0.1992, 0.1993, 0.249]], "relaxed_in": "r²SCAN", "starting_structure": "a calculated one from the Alexandria database"}, "values": {"sites": {"Au": {"isomer_shift_mm_per_s": null, "quadrupole_splitting_mm_per_s": 1.79, "Vzz_1e21_V_per_m2": 16.6, "asymmetry": 0.35, "Vzz_axis": "at 90° to its shortest bond (to F)", "contact_hyperfine_field_T": null}}}, "ground_state": {"method": "r²SCAN", "program": "dft", "energy_above_hull_meV_per_atom": 95, "magnetic_order": "antiferromagnetic"}, "notes_on_the_results": {"notes": ["The parameters are for atoms at rest. Velocities are for the γ ray of 77.3 keV. The splitting has the sign of eQVzz, for the ground level's tabulated quadrupole moment Q of +547 mb (Stone, IAEA, INDC(NDS)-0833, 2021).", "At Au the isomer shift comes out as −1.87 mm/s.", "At Au the calculation gives a contact hyperfine field of zero.", "By Löwdin's projections in the DFT code, Au's d orbitals hold 9.43 electrons, and dxy + dx²−y² − (dxz + dyz)/2 − dz² is −0.03, with z along the axis of Vzz. These counts move charge from anions to cations, so they compare only between sites with like neighbours, and to about 0.03 electron. A positive imbalance makes Vzz more positive, but uneven p orbitals, which aren't counted, often outweigh it.", "The isomer shift is against a source in Pt, from the density at the nucleus by a straight line that is fitted to the measured shifts of 12 sites. It misses those by nearly a fifth of their range, so the shift isn't given as a value."]}, "run_times": {"this_property": ["r²SCAN single point with electric field gradients (24 atoms, 486 k-points, spin-polarised): 3.6 min on 16 vCPUs (Intel Xeon).", "r²SCAN single point with electric field gradients on a coarser k-mesh as a check (24 atoms, 252 k-points, spin-polarised): 2.6 min on 16 vCPUs (Intel Xeon).", "r²SCAN single point (24 atoms, 240 k-points, spin-polarised): 2.2 min on 16 vCPUs (AMD EPYC).", "Together these used 2.3 vCPU-hours."]}}